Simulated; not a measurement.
{"formula": "C5H4O4", "space_group": "Cmcm", "property": "relaxed structure and formation energy", "method": {"name": "r²SCAN+rVV10", "program": "dft", "known_error": "On molecular and organic crystals with hydrogen in our tests, none with a Hubbard U, it put 14 formation energies 0.1 eV per atom below their measured enthalpies, and made volumes 5% too small, on average."}, "notes": ["A learned potential took the relaxation's first steps, and DFT finished it. No distortion of lower symmetry was looked for, except any that an order of spins or orbitals brings, so the crystal may be unstable against one.", "The hull is built from a list of measured and predicted phases of these elements, in the same method. Most of those were relaxed by a learned potential and then loosely by DFT, which in a few left the potential's cell as it was.", "The formation energy leaves out zero-point energy, which matters with so much hydrogen.", "The cohesive energy is relative to free atoms, and not to free molecules.", "An organic compound can lie far above the hull and still keep, since its bonds change only over high barriers.", "A label such as C1 counts that element's sites, in the structure's order.", "The formation energy is relative to graphite, H₂ molecules and O₂ molecules.", "Our list of phases has no other structure of this formula, so none was compared.", "In a crystal of molecules, the gap in r²SCAN+rVV10 was typically 35 to 45% narrower than by G₀W₀ in our tests."], "values": {"formation_energy_eV_per_atom": -0.362, "energy_above_hull_meV_per_atom": 450, "cohesive_energy_eV_per_atom": 4.92, "band_gap_eV": 4.54, "gap_is_direct": true, "least_direct_gap_eV": 4.54, "density_g_per_cm3": 1.67, "volume_Å3_per_atom": 9.79, "magnetic_order": "none", "dimensions_of_bonding": 0, "is_polar": false, "nearest_neighbours_Å": {"C–H": 1.08, "C–O": 1.2, "C–C": 1.45}, "neighbours": {"C1": "4 C (2 at 1.45 and 2 at 1.53 Å)", "C2": "2 H at 1.08 Å (117° apart) and 2 C at 1.46 and 1.53 Å (C–C–C 62°)", "C3": "2 O at 1.20 and 1.39 Å and 1 C at 1.45 Å", "H": "1 C at 1.08 Å", "O1": "1 C at 1.39 Å and 1 O at 1.47 Å (C–O–O 108°)", "O2": "1 C at 1.20 Å"}, "lowest_mixture_of_other_formulas": [{"formula": "H2O", "space_group": "R-3", "share_of_atoms": 0.462, "formation_energy_eV_per_atom": -1.067, "structure_is_from": "the Materials Project"}, {"formula": "C", "share_of_atoms": 0.308}, {"formula": "CO2", "space_group": "Pa-3", "share_of_atoms": 0.231, "formation_energy_eV_per_atom": -1.384, "structure_is_from": "the Materials Project"}], "energy_above_that_mixture_meV_per_atom": 450}, "measured": ["Measured at 150 K: a = 9.717 Å, b = 9.211 Å and c = 6.035 Å (Journal of the American Chemical Society, 2010; COD 4103313). The relaxed volume is 5.8% smaller. In the measured cell, the relaxed fractional coordinates put every atom within 0.14 Å of its measured place.", "Measured: volume 10.39 Å³/atom (150 K, diffraction)."], "structure": {"cell": {"a": 9.674, "b": 8.931, "c": 5.89}, "sites": [["C", "4c", 0, 0.1846, 0.25], ["C", "8f", 0, 0.3357, 0.126], ["C", "8g", 0.1209, 0.0881, 0.25], ["H", "16h", 0.0955, 0.3582, 0.0364], ["O", "8g", 0.076, 0.9405, 0.25], ["O", "8g", 0.2428, 0.1114, 0.25]], "relaxed_in": "r²SCAN+rVV10", "before_relaxation": {"source": "a measured one from the Crystallography Open Database", "space_group": "Cmcm", "cell": {"a": 9.717, "b": 9.211, "c": 6.035}, "sites": [["C", "4c", 0, 0.1872, 0.25], ["C", "8f", 0, 0.3334, 0.1293], ["C", "8g", 0.1206, 0.094, 0.25], ["H", "16h", 0.0849, 0.352, 0.048], ["O", "8g", 0.0759, 0.9506, 0.25], ["O", "8g", 0.2413, 0.117, 0.25]]}}, "notes_on_the_results": {"notes": ["Its volume ends 6% smaller than in the measured structure from which it began. The calculation leaves out thermal and zero-point expansion.", "The strongest bonds, judged by their lengths, form separate C₅H₄O₄ groups, and the shortest contact between those is H–O at 2.32 Å. Between atoms other than H it is C–O at 2.99 Å.", "The relaxed crystal is itself among the listed phases, and the Materials Project or the COD lists a sample in its space group.", "No moments survive from a start with parallel spins.", "The band gap is direct, at the zone-boundary point k = (1, 0, 0). Here k is in the reciprocal axes of the conventional cell."]}, "run_times": {"relaxation_and_ground_state": ["r²SCAN+rVV10 single point (26 atoms, 32 k-points, spin-polarised): 31 s on 4 vCPUs (AMD EPYC).", "r²SCAN+rVV10 relaxation, 2 runs (26 atoms): 29 s (180 k-points, 2 steps) and 80 s (32 k-points, 13 steps) on 16 vCPUs (Intel Xeon).", "r²SCAN+rVV10 single point with band energies, 2 runs (26 atoms, 36 k-points): 6 s (bands at 18 k-points) and 12 s (bands at 67 k-points) on 16 vCPUs.", "r²SCAN+rVV10 single point with band energies (26 atoms, 36 k-points, bands at 14 k-points): 25 s on 4 vCPUs (Intel Xeon).", "Together these used 38 vCPU-minutes."]}}